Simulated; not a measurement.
{"molecule": "SnCl4(NH3)", "what": "The cross section and rate for the ionisation of amminetetrachlorotin by electrons, with its polarisability, in the gas", "formula": "H3Cl4NSn", "ligands": {"NH3": "ammine"}, "about": "Each species is calculated as one molecule in vacuum, in its lowest form found. Molecules are chosen to fill series, and some have never been made.", "series": ["The ions of MCl4(NH3), in the gas", "The ions of SnCl4L (L neutral), in the gas"], "method": {"structure": "The lowest form found of the neutral, a singlet, from starts that the learned potential OrbMol-v2 proposed. It was relaxed in ωB97X-D3(BJ), in PySCF.", "cross_section": "The binary-encounter-Bethe (BEB) model of Kim and Rudd (Phys. Rev. A 50, 3954), a formula with no fitted constant, on the binding and kinetic energies of Hartree–Fock orbitals from PySCF 2.15.1. Those are in def2-TZVP. The level with the largest share (94%) of the orbital that ωB97X-D3(BJ)'s ion lacks is moved to ωB97M-V's vertical ionisation energy, as is any that lies above that, and the others keep Hartree–Fock's energies, which are often too deep. The rates depend strongly on those levels, so they're rougher than the peak. It's the total over all the ions that a collision gives, but leaves out excitation followed by autoionisation. Orbitals of like energies are listed together. Atoms beyond Ne have that basis uncontracted, and SBKJC core potentials, after Huo and Kim (Chem. Phys. Lett. 319, 576). Ionisation from those cores is left out.", "on_G₀W₀'s_levels": "The same sum, on ωB97X-D3(BJ)'s orbitals in that basis, with their binding energies from PySCF's G₀W₀ (density-fitted, by analytic continuation), and with no level moved. Each estimates a band of the photoelectron spectrum, without spin–orbit coupling, though beyond about 20 eV a real band often breaks up into satellites. Levels that DFT puts deeper than 40 eV only keep DFT's energies, and are marked so. A level's make-up is Löwdin's, in the free atoms' orbitals.", "dipole_and_polarisability": "ωB97M-V without its VV10 term, in PySCF, with all electrons in x2c-TZVPPall and diffuse functions. The polarisability is the electronic part alone, from the dipole in small static fields."}, "checks_against_measurements": ["On 13 measured peak cross sections of main-group molecules (etchants, CO2 and halides of Si, Ga, Ge and Sn), BEB on Hartree–Fock's levels is off by a mean of 1.54 Å² (20.6%), and it misses the limits that were set beforehand (20% in values, 50% in their differences, and 85% of those with the right sign). Its mean signed error is -9.8%, and its largest is 3.71 Å². Its differences between related molecules are 38% off, and 10 of the 11 that are clearly not zero have the right sign. On those 13, BEB on G₀W₀'s levels is off by 22.7%, and misses the limits too. On 7 more (alcohols, oxides of nitrogen and C2H2), which are too few to judge, the two are off by 12.5% and 20.6%, or 16.1% and 19.5% with a rough value for SiMe4.", "The rates, and the cross sections away from the peak, aren't checked.", "On 240 measured photoelectron bands up to 20 eV, of 50 small closed-shell molecules with no metal (matched in order), G₀W₀ is off by a mean of 0.24 eV (1.6%) and at most 1.0 eV, which passes the limit of 3% that was set beforehand. On 58 measured first bands of closed shells, many with heavy atoms, G₀W₀ is off by a mean of 0.15 eV (1.3%) and at most 0.5 eV, which passes the limit of 3% that was set beforehand. Radicals' aren't checked.", "On 16 measured polarisabilities (of hydrides, halides, three metallocenes and OsO4), ωB97M-V is off by a mean of 0.31 Å³ (3.6%), which passes the limit of 6% that was set beforehand, as do its trends. It had no case like this one, so this counts as unchecked."], "vertical_ionisation_energy_eV": {"ωB97M-V": 11.03, "PBE0-D3(BJ)": 10.66, "r²SCAN-D4": 10.33, "B2GP-PLYP-D3(BJ)": 11.0, "CCSD(T)": 11.07}, "Hartree–Fock_orbitals_[binding_eV,kinetic_eV,electrons]": [[12.0, 24.0, 4, "moved to the ionisation energy"], [12.5, 24.2, 2], [12.9, 23.0, 6], [12.9, 31.3, 2], [13.1, 22.5, 4], [14.7, 20.3, 4], [15.8, 27.5, 2], [18.7, 19.6, 2], [20.0, 36.1, 4], [28.8, 14.8, 2], [29.5, 14.4, 4], [30.1, 13.4, 2], [34.0, 48.5, 2], [425.8, 601.8, 2]], "BEB_cross_section_Å²": {"12 eV": 0.235, "15 eV": 2.23, "20 eV": 6.67, "30 eV": 12.7, "50 eV": 17.5, "70 eV": 18.3, "100 eV": 17.6, "200 eV": 13.6, "500 eV": 7.81, "1000 eV": 4.69}, "its_peak": {"eV": 70, "Å²": 18.3}, "BEB_rate_coefficient_for_Maxwellian_electrons_m³_per_s": {"kT = 2 eV": {"value": 3e-16, "with_the_methods'_highest_and_lowest_ionisation_energies": [2.9e-16, 3.8e-16]}, "kT = 3 eV": {"value": 3e-15, "with_the_methods'_highest_and_lowest_ionisation_energies": [3e-15, 3.5e-15]}, "kT = 5 eV": {"value": 2.3e-14, "with_the_methods'_highest_and_lowest_ionisation_energies": [2.2e-14, 2.4e-14]}, "kT = 10 eV": {"value": 1.3e-13, "with_the_methods'_highest_and_lowest_ionisation_energies": [1.2e-13, 1.3e-13]}}, "on_G₀W₀'s_levels": {"G₀W₀_levels_[binding_eV,kinetic_eV,electrons,make-up]": [[11.3, 24.3, 4, "99% Cl 3p"], [11.8, 24.2, 4, "99% Cl 3p"], [12.0, 33.2, 2, "65% Cl 3p, 28% N 2p"], [12.2, 22.7, 8, "99% Cl 3p"], [13.8, 20.3, 4, "81% Cl 3p"], [14.6, 27.5, 2, "40% Cl 3p, 39% N 2p"], [17.4, 18.4, 2, "40% Cl 3p, 27% Sn 5s"], [18.9, 36.8, 4, "66% N 2p, 30% H 1s"], [24.3, 14.9, 2, "90% Cl 3s"], [24.9, 14.5, 4, "87% Cl 3s"], [25.6, 13.4, 2, "80% Cl 3s"], [30.0, 49.1, 2, "60% N 2s, 33% H 1s"], [394.4, 601.4, 2, "100% N 1s", "DFT's"]], "BEB_cross_section_Å²": {"12 eV": 0.196, "15 eV": 3.04, "20 eV": 8.0, "30 eV": 14.6, "50 eV": 19.7, "70 eV": 20.4, "100 eV": 19.4, "200 eV": 14.9, "500 eV": 8.47, "1000 eV": 5.06}, "its_peak": {"eV": 68, "Å²": 20.4}, "BEB_rate_coefficient_for_Maxwellian_electrons_m³_per_s": {"kT = 2 eV": 3.9e-16, "kT = 3 eV": 3.8e-15, "kT = 5 eV": 2.7e-14, "kT = 10 eV": 1.5e-13}, "agreement": "Its first level, at 11.28 eV, is 2% above ωB97M-V's vertical ionisation energy without its spin–orbit shift. Its peak is 11% above that on Hartree–Fock's levels, and its rate at kT = 3 eV is 26% above theirs."}, "in_ωB97M-V": {"dipole_moment_D": 5.8, "mean_polarisability_Å³": 15.7}, "atoms_in_ωB97X-D3(BJ)_Å": "Sn 0.000 0.000 0.000; Cl 1.952 -0.377 -1.189; Cl 0.091 2.312 0.065; Cl 0.561 -1.162 1.923; Cl -1.487 -0.988 -1.474; N -1.968 0.374 1.204; H -2.611 0.934 0.653; H -2.411 -0.511 1.428; H -1.758 0.866 2.067", "run_times": ["ωB97X-D3(BJ) relaxations of a neutral species, with its vibrations, and its single points in four functionals and with spin–orbit coupling, and its ions at that structure, its Hartree–Fock orbitals and its dipole in small fields, in PySCF (9 atoms): 859 s on 8 vCPUs (AMD EPYC).", "ωB97X-D3(BJ) single points of a neutral and its cation, with the neutral's Hartree–Fock orbitals and G0W0 levels, in PySCF (9 atoms): 131 s on 8 vCPUs (AMD EPYC)."]}